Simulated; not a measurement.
{"formula": "Ca2Y3NpN6", "space_group": "C2/m", "property": "refractive index and optical absorption", "method": {"name": "r²SCAN by independent particles, moved to HSE06's gap, without excitons, local fields, phonons or spin–orbit coupling", "program": "dft", "known_error": "We have no test on magnets, and in our tests on 54 other crystals with direct gaps over 1.2 eV, it missed the refractive index measured below the gap by 3% on average."}, "notes": ["Spin–orbit coupling, which is left out, splits a partly filled f shell, and may change the gap and this spectrum markedly.", "The onsets share the error of HSE06's gap. We have no test on such magnets, and in our tests on four magnetic dioxides of actinides HSE06 missed the measured gap by 0.3 eV on average.", "The remaining notes are on the crystal's structure and ground state.", "A partly filled 5f shell has several states in r²SCAN, and a calculation can end in one that is up to 0.1 eV per atom above the lowest, with another gap and another ranking of the magnetic orders.", "The ground state's moments on neptunium are the spins alone, without the orbital moments that spin–orbit coupling brings. The real moments on neptunium, and their order, may be quite different, or they may vanish.", "r²SCAN puts the filled 5f levels of neptunium too high and the empty ones too low, so the real gap may be much wider than r²SCAN's.", "With spin–orbit coupling a gap in r²SCAN is usually too narrow, so it needn't be nearer the real one than the gap without.", "r²SCAN can choose the wrong magnetic order, or give one to a crystal that really has none."], "caution": "Some of these results are doubtful; see the notes after them.", "structure": {"cell": {"a": 5.993, "b": 10.427, "c": 5.972, "beta": 108.95}, "sites": [["Ca", "4g", 0, 0.1681, 0], ["Y", "2c", 0, 0, 0.5], ["Y", "4h", 0, 0.3286, 0.5], ["Np", "2b", 0, 0.5, 0], ["N", "4i", 0.2869, 0, 0.2337], ["N", "8j", 0.2456, 0.3442, 0.2605]], "relaxed_in": "r²SCAN", "starting_structure": "a calculated one from the Alexandria database"}, "values": {"refractive_index_at_long_wavelengths": 2.62, "electronic_permittivity": 6.87, "refractive_index_at_589_nm": 3.07, "refractive_index_at_589_nm_by_polarisation": {"at 24° from c": 2.86, "at 43° from a": 3.15, "along b": 3.19}, "birefringence_at_long_wavelengths": 0.06, "birefringence_at_589_nm": 0.332, "abbe_number": null, "onset_of_direct_absorption_at_1_per_μm_eV": 2.09, "onset_above_band_gap_eV": 0.39, "onset_of_direct_absorption_at_10_per_μm_eV": 2.25, "direct_absorption_at_589_nm_per_μm": 1.2, "efficiency_of_an_ideal_solar_cell_0.5_μm_thick_by_direct_absorption_percent": 16.0}, "ground_state": {"method": "r²SCAN", "program": "dft", "energy_above_hull_meV_per_atom": 20, "magnetic_order": "antiferromagnetic", "kind_of_order_is_decided_in_this_method": false}, "notes_on_the_results": {"notes": ["Every transition is moved up by 1.32 eV, which makes the least direct gap 2.06 eV, as in HSE06. The band gap in HSE06 is 1.70 eV, and without phonons nothing is absorbed between the two.", "The transition across r²SCAN's least direct gap is weak: its Kane energy 2|p|²/m is 0.18 eV, as a mean over polarisations. The first transition at that point whose mean Kane energy is 1 eV or more lies 3.06 eV higher.", "Some polarisation reaches 1 per μm at 2.06 eV, and at 2.33 eV all of them do, a spread of 0.27 eV. The first polarisation lies along b and the last at 14° from c, 90° apart.", "Up to 9 eV, the mean ε₂, smoothed by 0.1 eV, has peaks of 3.1 at 2.4 eV, 6.9 at 4.1 eV and 6.6 at 5.7 eV.", "Light of 589 nm lies above the direct gap, so the index there is the real part of a complex one, which we haven't tested and which can change fast with the wavelength. The mean index doesn't rise from 656 nm to 486, where it is 2.87 and 2.69, so it has no Abbe number.", "Sunlight (AM1.5G) offers 22.5 mA/cm² above the band gap of 1.70 eV, of which a film 500 nm thick on a mirror, with no reflection at its front, absorbs 12.5 by direct transitions. With only the radiative loss of a perfect absorber with that gap, a film's efficiency would be 16.0%. With so indirect a gap a real film also absorbs with a phonon's help, as silicon does, and could be far more efficient. That is as uncertain as the absorption near the edge.", "The shift exceeds the gap that it corrects, so the strength of the absorption near the edge is uncertain. Where that absorption is strong, the index is uncertain too, even at long wavelengths. In a magnet one shift for all transitions is crude, and those within an ion's own shell, which colour many such crystals, are missing. With Np, spin–orbit coupling could lower the edge by anything from almost nothing to about 1.2 eV, and no value from this spectrum is corrected for that. If p, d or f levels of Np form a band edge, spin–orbit coupling mixes them, which can brighten a weak or forbidden transition, though not one that parity forbids, and can shrink the spread between polarisations. r²SCAN misplaces the f levels of Np, so the transitions from or to them are unreliable.", "The remaining notes are on the crystal's structure and ground state.", "The magnetic order is undecided, since the lowest states are too close to rank with confidence.", "The magnetic order is in doubt, since the runs that ranked the orders may have filled the orbitals differently."]}, "run_times": {"this_property": ["HSE06 single point with band energies, 2 runs (24 atoms, 24 k-points, bands at 5 k-points, spin-polarised): 10 to 13 min each on 16 vCPUs.", "PBEsol+U single point, 2 runs (24 atoms, 8 k-points, spin-polarised): 29 to 45 s each on 4 vCPUs (Intel Xeon).", "PBEsol+U search for the lowest filling of the orbitals (24 atoms, 8 k-points, spin-polarised, light settings): 2.4 min on 4 vCPUs (Intel Xeon).", "r²SCAN single point with independent-particle optics, 2 runs (24 atoms, 120 k-points, spin-polarised): 3.1 min (1 k-point for the optics, 106 empty bands) and 34 min (149 empty bands, k·p interpolation between the k-points) on 16 vCPUs (Intel Xeon).", "Together these used 16 vCPU-hours."]}}